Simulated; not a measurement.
{"formula": "Zn2CoBr6", "space_group": "Ibam", "property": "effective masses", "method": {"name": "r²SCAN+U+rVV10 without spin–orbit coupling or phonons, as the bare bands' conductivity masses, averaged over each edge's carriers at 300 K", "program": "The DFT code and BoltzTraP2 26.3.1"}, "notes": ["A carrier's mass is the harmonic mean over directions.", "The distance to the next band is the least at one k-point, among the states within 0.1 eV of the edge.", "The moments are held in their order, which a real crystal may have lost at 300 K. Another order, even of nearly the same energy, can halve or double a heavy mass.", "Values are capped at 50 mₑ. A heavier mass is only rough, and the interpolation's noise can make it far too light.", "These masses can depend strongly on the U, and with the same U two codes differed by a quarter in one of our tests. Real carriers in such a crystal may hop as small polarons, which are left out.", "Coordinates of k are in the reciprocal axes of the conventional cell.", "The remaining notes are on the crystal's structure and ground state.", "In our tests on five chlorides and bromides, the gap in r²SCAN with a U was up to 1.5 eV too narrow.", "r²SCAN+U+rVV10 can choose the wrong magnetic order, or give one to a crystal that really has none."], "caution": "Some of these results are doubtful; see the notes after them.", "values": {"electron_mass_mₑ": "over 50", "electron_masses_by_direction_mₑ": {"along a": "over 50", "along c": "over 50", "along b": "over 50"}, "electron_density_of_states_mass_mₑ": 23, "effective_density_of_conduction_states_at_300_K_per_cm3": 2.7e+21, "conduction_bottom_at": "zone-boundary point k = (0.5, 0.5, 0)", "distance_to_the_next_conduction_band_of_its_spin_eV": 0.0, "hole_mass_mₑ": 5.9, "hole_masses_by_direction_mₑ": {"along c": 4.5, "along b": 4.8, "along a": 13}, "hole_density_of_states_mass_mₑ": 12, "effective_density_of_valence_states_at_300_K_per_cm3": 1e+21, "valence_top_at": "Γ", "distance_to_the_next_valence_band_of_its_spin_eV": 0.0}, "structure": {"cell": {"a": 6.414, "b": 13.457, "c": 12.584}, "sites": [["Zn", "8j", 0.1017, 0.176, 0], ["Co", "4a", 0, 0, 0.25], ["Br", "8j", 0.2299, 0.346, 0], ["Br", "16k", 0.2487, 0.3973, 0.3427]], "relaxed_in": "r²SCAN+U+rVV10 (U = 2.3 eV on Co)", "starting_structure": "a calculated one from the Alexandria database"}, "ground_state": {"method": "r²SCAN+U+rVV10", "program": "dft", "energy_above_hull_meV_per_atom": 38, "magnetic_order": "antiferromagnetic"}, "notes_on_the_results": {"notes": ["The conduction band comes within 0.02 eV of its bottom at a point near k = (0.5, 0.47, 0.5) too.", "Electrons, whose edge lies at the zone-boundary point k = (0.5, 0.5, 0): 57 mₑ along a, 160 along c and 170 along b, with a harmonic mean of 100. Their band comes within 0.02 eV of that edge at a point near k = (0.5, 0.47, 0.5), where the gap counts as direct. Their density-of-states mass, with all bands and valleys, is 22.6 mₑ. At the edge's own wavevector, the next band of its spin lies 0.06 eV higher. Among the states within 0.1 eV of the edge, that vertical distance falls to zero.", "The valence band comes within 0.02 eV of its top at a point near k = (0.5, 0.47, 0.5) too.", "The remaining notes are on the crystal's structure and ground state.", "The crystal's relaxation moved far from the starting structure.", "The crystal's relaxation began in space group C2/c with 18 atoms in the primitive cell, and ended within 0.03 Å of the higher symmetry of space group Ibam."], "on_the_method": {"known_error": "We have no test on magnets or on bands as narrow as its electrons' and holes', whose masses depend strongly on the functional and the U, and whose real carriers often hop as small polarons."}}, "run_times": {"this_property": ["r²SCAN+U+rVV10 single point with band energies, 7 runs (18 atoms, 80 k-points, spin-polarised): from 45 s (bands at 1 k-point) to 3.7 min (bands at 320 k-points) on 16 vCPUs (Intel Xeon), summing to 15 min.", "BoltzTraP2, band interpolation and Boltzmann transport (18 atoms, 24 bands, 512 irreducible k-points): 18 s on 4 vCPUs (AMD EPYC).", "Together these used 4.1 vCPU-hours."]}}